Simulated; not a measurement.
{"formula": "TiO2", "space_group": "I4_1/amd", "property": "point defect", "of": {"defect": "interstitial Al"}, "method": {"name": "DD-RSH-CAM supercell at one k-point, with the atoms relaxed from where r²SCAN left them after a search in PBEsol, and corrected for its size, with r²SCAN's changes of energy in a larger supercell of 144 atoms", "program": "Our DFT code for the hybrid's energies, with VASP 6.6.1 for the search and the defect's orbitals, our DFT code for the band gap and the permittivities, and pydefect 0.10.1 for the correction", "known_error": "This sort of defect wasn't checked systematically, but donors' levels deeper than 0.1 eV were 0.4 eV from measured ones on average, and anion vacancies' 0.2 eV; those tests had no larger supercell and no relaxation in the hybrid. This method failed a later check on impurities of many sorts, though it would have passed without the cases in Ge. It missed 6 of 24 measured levels, and we allowed at most a fifth. With each missed one put at a band edge, it was off by 19% of the gap on average, and a guess of mid-gap by 28%. That leaves out 82 more, which it hadn't settled or hadn't been run for. Of the 17 in hosts other than Ge it missed 3, and was off by 14%, against that guess's 25%. Those checks against measurement, and any on this hybrid's levels in the notes, took its energies from VASP, and weren't repeated with our DFT code's, which are used here."}, "notes": ["Charges from +3 to +1 were calculated, in a supercell of 72 atoms whose images lie 9.6 Å apart. There, at one mean-value k-point, away from Γ, VASP relaxed eight defect structures with PBEsol, and then, with r²SCAN, the best at each charge that the defect held. A relaxation stops, often at its first step in the second functional, once it is predicted to gain under 4 meV more in the first or 8 meV in the second, and that gain is counted. One that runs out of steps may have up to 50 meV left. The size correction (after Kumagai and Oba) uses a static permittivity of 27 to 57 by axis.", "Each charge's spin was chosen at a k-point that splits degenerate levels, and in PBEsol unless another came close there, so a higher one may be the true one. Only its likeliest places were calculated, so a lower one may have been missed. Only the nearest neighbours are listed, so longer bonds may be left out.", "The remaining notes are on the crystal's structure and ground state.", "The gap in r²SCAN is typically 20 to 30% too narrow, by our tests."], "caution": "Some of these results are doubtful; see the notes after them.", "values": {"host_band_gap_eV": 4.66, "stable_charges": null, "transition_levels": [{"charges": "+3/+2", "above_valence_band_eV": 4.39, "below_conduction_band_eV": 0.28}, {"charges": "+2/+1", "above_valence_band_eV": null, "below_conduction_band_eV": null}, {"charges": "+1/0", "above_valence_band_eV": null, "below_conduction_band_eV": null}], "capture_of_a_carrier": {"charge_before": 2, "captures": "hole", "zero_phonon_line_eV": 4.39, "relaxation_energy_eV": 1.12, "mean_phonon_energy_meV": 92, "huang_rhys_factor": 12.2, "classical_barrier_to_nonradiative_capture_eV": 2.39, "emission_peak_if_radiative_eV": 3.27, "emission_width_at_300_K_eV": 0.78}}, "structure": {"origin_choice": 2, "cell": {"a": 3.778, "c": 9.583}, "sites": [["Ti", "4a", 0, 0.75, 0.125], ["O", "8e", 0, 0.25, 0.0823]], "relaxed_in": "r²SCAN", "starting_structure": "a measured one from the Crystallography Open Database"}, "ground_state": {"method": "r²SCAN", "program": "our DFT code", "energy_above_hull_meV_per_atom": 0, "magnetic_order": "none"}, "notes_on_the_results": {"notes": ["VASP then relaxed the perfect cell and two of the defect's structures in DD-RSH-CAM, on the same lattice. The perfect cell's atoms moved by up to 0.02 Å, which gained 0.21 eV, and the defect's structures were given the same moves beforehand. The valence-band top is the perfect cell's highest level, moved by r²SCAN's step from its k-point to the true top. The gap of 4.66 eV is DD-RSH-CAM's by our DFT code on r²SCAN's structure, plus the 0.09 eV by which relaxing widened it at the cell's k-point. DD-RSH-CAM's share of exact exchange falls from 100% at short range to 17% at long range, which is the inverse of the crystal's electronic permittivity, and is half way between at 0.3 Å. Where a band edge is made of d levels whose shell isn't full, DD-RSH-CAM's gap can be far too wide: by 1 to 3 eV in the monoxides from MnO to NiO (Liu et al., 2020, J. Phys.: Condens. Matter 32, 015502). In our tests it is 0.7 eV too wide in TiO₂, whose shell is empty, and in LiCoO₂, whose cobalt has no moment, it is 6.5 eV where HSE06 gives 4.2. Our DFT code then relaxed each of VASP's DD-RSH-CAM supercells further, with its own PAW files, starting from VASP's spins, and sought no other spin. The hybrid's structures, energies and forces, the potentials for its size corrections and the perfect cell's moves, gain and levels are all our DFT code's. VASP's runs give only the shapes and heights of the defect's orbitals, which decide whether a state counts, and the atoms' shares of the spin.", "With r²SCAN, VASP also relaxed the states that are stable or nearly so in a larger supercell, of 144 atoms whose images lie 12.2 Å apart, and corrected them likewise. That changed their energies by +0.06 eV at +3. DD-RSH-CAM wasn't run in that cell, and its energies at those charges are given the same changes.", "As the Fermi level rises through the gap, the defect's charge seems to go from +3 to +2, then +1, then 0. (+3/+2) lies 4.39 eV above the valence-band top and 0.28 eV below the conduction-band bottom. (+2/+1) isn't settled: at a charge of +1, a further electron may well be held like the one before it, but this method can't show by how much. (+1/0) isn't settled: at a charge of +1, a further electron may well be held like the one before it, but this method can't show by how much. It isn't known whether the defect can turn negative.", "Counting from the valence-band top, the study from r²SCAN's energies, in HSE06's gap of 3.6 eV, has (+3/+2) shallow, about 0.039 eV from the conduction-band bottom by a hydrogen-like model; (+2/+1) shallow, about 0.017 eV from the conduction-band bottom by a hydrogen-like model; (+1/0) shallow, under 0.01 eV from the conduction-band bottom by a hydrogen-like model. That study's figures are by VASP.", "At a charge of +3, it has 5 O at 1.80 to 1.83 Å. At a charge of +2, with one unpaired electron and 93% of the atoms' spin on one Ti, it has 5 O at 1.80 to 1.83 Å.", "At a charge of +2 the defect can capture a hole from the valence-band top, which frees 4.39 eV. The atoms then move, by 1.2 amu^½ Å in mass-weighted distance, and give 1.12 eV to phonons, so the emission peaks at 3.27 eV. Of that relaxation, 0.43 eV is the correction for the cell's size, mostly for the ions' polarisation beyond it. The motion and its forces are only those within the cell. By the forces that set off that motion, the phonons' mean energy is 92 meV, and so the Huang–Rhys factor is 12. That makes the band 0.75 eV wide at half its height in the cold, and 0.78 eV at 300 K. The two states' parabolas cross 2.4 eV up, which is the classical barrier to capture without light. Any error in DD-RSH-CAM's gap passes into these energies. Stiff modes rule the phonons' mean energy, so the Huang–Rhys factor is a lower bound. This hybrid's light wasn't checked against measurement.", "The functionals r²SCAN and HSE06 agree that this defect can turn positive (a donor level), and that it is stable at a charge of +3, +2, +1 and 0. A level counts here however deep it is, and needn't dope the crystal. Further charges may be stable in each. The defect has no settled list of charges in DD-RSH-CAM. Of the levels that can be compared, (+3/+2) differs most: r²SCAN, HSE06 and DD-RSH-CAM put it 99%, 99% and 94% of the way up their gaps, and differ by 5% of the gap. In r²SCAN and HSE06 it is taken as shallow, with a hydrogen-like model's depth. Levels that aren't settled in DD-RSH-CAM are left out of this comparison, and the functionals may differ more on those. These results aren't independent: each hybrid starts from r²SCAN's structures and spins and tries no other charge, and r²SCAN takes HSE06's band edges. For r²SCAN this comparison takes VASP's results."]}, "run_times": {"this_property": ["Our DFT code, r²SCAN DFPT permittivity and Born charges with their ground state (6 atoms, 200 k-points, further k-points of its own for the field's response): 10 s on 4 vCPUs (AMD EPYC).", "Our DFT code, RPA@r²SCAN dielectric matrix at one q-point with its ground state (6 atoms, 9 k-points, 614 empty bands, 150 eV screening cutoff): 5 s on 4 vCPUs (AMD EPYC).", "Our DFT code, DD-RSH-CAM single point (6 atoms, 147 k-points): 11 s on 16 vCPUs (AMD EPYC).", "Our DFT code, DD-RSH-CAM's screened stand-in single point with band energies (6 atoms, 147 k-points, bands at 5 k-points): 33 s on 16 vCPUs (AMD EPYC).", "Our DFT code, r²SCAN single point (6 atoms, 147 k-points): 3 s on 4 vCPUs (AMD EPYC).", "Our DFT code, HSE06 single point with band energies (6 atoms, 147 k-points, bands at 5 k-points): 23 s on 16 vCPUs (AMD EPYC).", "Our DFT code, r²SCAN single point with band energies (6 atoms, 243 k-points, bands at 4 k-points): 7 s on 4 vCPUs (AMD EPYC).", "Our DFT code, r²SCAN DFPT Γ-point phonons, permittivity and Born charges with their ground state (6 atoms, 200 k-points, further k-points of its own for the field's response): 23 s on 4 vCPUs (Intel Xeon).", "pydefect, finite-size charge corrections, 19 runs: 2 to 3 s each on 4 vCPUs (AMD EPYC), summing to 50 s.", "Our DFT code, DD-RSH-CAM single point of a supercell, 2 runs (1 k-point): 2.1 min (73 atoms) and 2.4 min (72 atoms) on 4 vCPUs (Intel Xeon).", "Our DFT code, DD-RSH-CAM further relaxation of a supercell's atoms, 3 runs (1 k-point): from 3.5 min (72 atoms, 2 steps) to 76 min (73 atoms, spin-polarised, 4 steps) on 4 vCPUs (Intel Xeon), summing to 96 min.", "Its runs, timed or not, include those on the perfect crystal, and the semilocal search for the defect's structures."]}}